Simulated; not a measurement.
{"formula": "SrAu3In3", "space_group": "Pmmn", "property": "plasma frequency and Fermi velocity", "method": {"name": "r²SCAN", "program": "The DFT code and BoltzTraP2 26.3.1", "known_error": "In our tests on 28 metals, its plasma frequencies missed the measured ones by 13% in the median and were mostly too high, most of all in the magnets Fe and FeSn, at 1.7 and 2.6 times the measured."}, "notes": ["BoltzTraP2 interpolated the bands from 762 irreducible k-points. The sums over the Fermi surface are at 300 K, without spin–orbit coupling. The plasma frequency is Drude's, unscreened. All electrons are taken to have one mean free path λ, which isn't calculated. Correlations that make electrons heavier are left out."], "values": {"plasma_frequency_eV": 4.67, "rms_fermi_velocity_1e5_m_per_s": 7.77, "resistivity_times_mean_free_path_1e-16_ohm_m2": 18.7, "lowest_plasma_frequency_eV": 4.14, "highest_plasma_frequency_eV": 5.36, "resistivity_times_mean_free_path_along_best_axis_1e-16_ohm_m2": 14.2, "resistivity_times_mean_free_path_along_worst_axis_1e-16_ohm_m2": 25.2}, "structure": {"origin_choice": 2, "cell": {"a": 4.57, "b": 7.838, "c": 9.171}, "sites": [["Sr", "2a", 0.25, 0.25, 0.2275], ["Au", "2b", 0.25, 0.75, 0.4517], ["Au", "4e", 0.25, 0.0202, 0.91], ["In", "2b", 0.25, 0.75, 0.131], ["In", "4e", 0.25, 0.053, 0.6145]], "relaxed_in": "r²SCAN", "starting_structure": "a calculated one from the Materials Project"}, "ground_state": {"method": "r²SCAN", "program": "dft", "energy_above_hull_meV_per_atom": 0, "magnetic_order": "none"}, "notes_on_the_results": {"notes": ["The plasma frequency is 5.36 eV along a, 4.44 along b and 4.14 along c, with a root mean square of 4.67.", "The resistivity times λ is 14.2 × 10⁻¹⁶ Ω m² along a, 19.9 along b and 25.2 along c, with a harmonic mean of 18.7."]}, "run_times": {"this_property": ["r²SCAN single point with band energies, 7 runs (14 atoms, 144 k-points): from 14 s (bands at 54 k-points) to 91 s (bands at 762 k-points) on 16 vCPUs (AMD EPYC), summing to 5.0 min.", "BoltzTraP2, band interpolation and Boltzmann transport, 4 runs (14 atoms, 8 bands): from 5 s (54 irreducible k-points) to 8 s (762 irreducible k-points) on 4 vCPUs (AMD EPYC), summing to 25 s.", "Together these used 82 vCPU-minutes."]}}